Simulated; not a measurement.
{"formula": "Ba2HfZrSe6", "space_group": "Fm-3m", "property": "electric field gradients and quadrupole couplings", "method": {"name": "r²SCAN+rVV10", "program": "dft", "known_error": "In our tests on 74 crystals, 83 quadrupole couplings of various elements lay typically 10% from the measured ones, and within 25% four times in five, though small ones can be far off."}, "notes": ["The gradients are for atoms at rest. Vzz is the tensor's principal value of largest size.", "Spin–orbit coupling is left out, which can move the gradients at and beside Hf. In our tests it moved some heavy elements' by next to nothing, and Bi's in Bi₂Se₃ by over half.", "The remaining notes are on the crystal's structure and ground state.", "With spin–orbit coupling a gap in r²SCAN+rVV10 is usually too narrow, so it needn't be nearer the real one than the gap without."], "caution": "The crystal's structure or ground state is in some doubt; see the notes after the results.", "structure": {"cell": {"a": 10.438}, "sites": [["Ba", "8c", 0.25, 0.25, 0.25], ["Hf", "4a", 0, 0, 0], ["Zr", "4b", 0.5, 0.5, 0.5], ["Se", "24e", 0.249, 0, 0]], "relaxed_in": "r²SCAN+rVV10", "starting_structure": "a calculated one from the Alexandria database"}, "values": {"sites": {"Ba": {"Vzz_1e21_V_per_m2": 0.0}, "Hf": {"Vzz_1e21_V_per_m2": 0.0}, "Zr": {"Vzz_1e21_V_per_m2": 0.0}, "Se": {"Vzz_1e21_V_per_m2": 2.53, "asymmetry": 0.0, "Vzz_axis": "along ⟨100⟩ (along its bonds to Hf and Zr)"}}}, "ground_state": {"method": "r²SCAN+rVV10", "program": "dft", "energy_above_hull_meV_per_atom": 90, "magnetic_order": "none"}, "notes_on_the_results": {"notes": ["Among the atoms of Se, Vzz lies along 3 different directions.", "By Löwdin's projections, Se's p orbital along the axis of Vzz holds 1.51 electrons, and the two across it 1.60 each on average. These counts move charge from anions to cations, so they compare only between sites with like neighbours, and to about 0.03 electron. In our tests an imbalance of under 0.2 electron followed the gradient poorly.", "The remaining notes are on the crystal's structure and ground state.", "The crystal's relaxation began in space group Pmmn with 20 atoms in the primitive cell, and ended within 0.03 Å of the higher symmetry of space group Fm-3m.", "In r²SCAN+rVV10, a gap as narrow as this crystal's is often half the real one, or less."]}, "run_times": {"this_property": ["r²SCAN+rVV10 single point with electric field gradients (10 atoms, 5×5×5 k-mesh): 22 s on 4 vCPUs (Intel Xeon).", "r²SCAN+rVV10 single point (10 atoms, 5×5×5 k-mesh): 12 s on 4 vCPUs (AMD EPYC).", "Together these used 2.3 vCPU-minutes."]}}